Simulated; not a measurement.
{"formula": "CrSi2", "space_group": "P6_222", "property": "Seebeck coefficient against doping and temperature", "of": {"carriers": "electrons"}, "method": {"name": "Boltzmann equation at a constant relaxation time, on HSE06's bands with spin–orbit coupling, as our own script fitted them to its levels and r²SCAN's", "program": "The DFT code and BoltzTraP2 26.3.1", "known_error": "In our tests on 16 doped crystals with gaps under 1 eV in r²SCAN, it missed 66 measured coefficients by 20 μV/K in the median, and nine in ten by under 70."}, "notes": ["BoltzTraP2 interpolated the bands from 166 k-points that symmetry leaves distinct, and misses further points near the edges by about 2 meV.", "In an intermetallic compound of a transition metal, HSE06 can make the gap far too wide.", "Each mass is that of one parabolic band with as many electrons and the same conductivity or Seebeck coefficient. Those are of the electrons alone, and count the undoped crystal's own among them.", "The values without an axis are for grains of all orientations side by side.", "While one sign of carrier conducts, the coefficient depends on how the relaxation time changes with energy, and not on its length. The second set of values has scattering in proportion to the density of states, which in doped crystals missed measurements by more, nearly always falling short, and sometimes had the wrong sign.", "Doping only moves the Fermi level in the static crystal's bands, which is crude at 10²¹ per cm³. Phonon drag and polarons are left out, and whether the crystal can be so doped or so heated isn't calculated.", "The remaining notes are on the crystal's structure and ground state.", "A real form can lie above another if it is made at high pressure or temperature. DFT can also misrank two forms, as r²SCAN puts rutile above anatase, and hcp Co above bcc.", "r²SCAN puts the magnetic metals Cr, Fe and Co too low in energy beside many of their compounds, so one that has been made can seem unstable, most of all where that element is among its competing phases.", "In an intermetallic compound, boride, carbide or silicide of a transition metal, the gap in r²SCAN can be too wide as well as too narrow."], "caution": "Some of these results are doubtful; see the notes after them.", "structure": {"cell": {"a": 4.365, "c": 6.314}, "sites": [["Cr", "3c", 0.5, 0, 0], ["Si", "6i", 0.1661, 0.3322, 0]], "relaxed_in": "r²SCAN", "starting_structure": "a measured one from the Crystallography Open Database"}, "values": {"net_doping_per_cm3": [1e+18, 1e+19, 1e+20, 1e+21], "seebeck_coefficient_microvolt_per_K": {"300 K": [-624, -426, -234, -84], "600 K": [-728, -530, -335, -160], "900 K": [-754, -606, -410, -225]}, "seebeck_coefficient_with_scattering_by_density_of_states_microvolt_per_K": {"300 K": [-568, -370, -180, -32], "600 K": [-657, -459, -262, -81], "900 K": [-670, -522, -326, -136]}, "seebeck_coefficient_by_axis_microvolt_per_K": {"a": {"300 K": [-629, -431, -239, -91], "600 K": [-737, -539, -344, -169], "900 K": [-784, -614, -417, -231]}, "c": {"300 K": [-612, -414, -221, -58], "600 K": [-700, -502, -306, -127], "900 K": [-644, -580, -385, -203]}}, "conductivity_over_relaxation_time_1e18_per_ohm_m_s": {"300 K": [0.02, 0.2, 2.0, 17], "600 K": [0.015, 0.15, 1.5, 12], "900 K": [0.011, 0.1, 1.0, 9.2]}, "conductivity_over_relaxation_time_by_axis_1e18_per_ohm_m_s": {"a": {"300 K": [0.022, 0.22, 2.1, 19], "600 K": [0.017, 0.17, 1.7, 15], "900 K": [0.013, 0.12, 1.2, 11]}, "c": {"300 K": [0.017, 0.17, 1.6, 11], "600 K": [0.011, 0.11, 1.1, 7.8], "900 K": [0.0072, 0.066, 0.64, 5.4]}}, "undoped_seebeck_coefficient_microvolt_per_K": {"900 K": 187}, "undoped_seebeck_coefficient_with_scattering_by_density_of_states_microvolt_per_K": {"900 K": 206}, "undoped_seebeck_coefficient_by_axis_microvolt_per_K": {"a": {"900 K": -137}, "c": {"900 K": 601}}, "undoped_conductivity_over_relaxation_time_1e18_per_ohm_m_s": {"900 K": 0.0036}, "undoped_conductivity_over_relaxation_time_by_axis_1e18_per_ohm_m_s": {"a": {"900 K": 0.003}, "c": {"900 K": 0.0047}}, "undoped_carriers_of_each_sign_per_cm3": {"900 K": 1.3e+17}, "fermi_level_above_the_conduction_band_bottom_eV": {"300 K": [-0.12, -0.06, 0.0, 0.11], "600 K": [-0.31, -0.2, -0.07, 0.07], "900 K": [-0.54, -0.36, -0.18, 0.01]}, "conductivity_mass_in_electron_masses": {"300 K": [1.4, 1.4, 1.4, 1.7], "600 K": [1.9, 1.9, 1.9, 2.3], "900 K": [2.7, 2.7, 2.7, 3.1]}, "seebeck_mass_in_electron_masses": {"300 K": [2.8, 2.8, 2.8, 2.9], "600 K": [3.1, 3.1, 3.1, 3.4], "900 K": [3.7, 3.7, 3.8, 4.0]}, "highest_power_factor_over_relaxation_time_1e10_W_per_m_K2_s": {"300 K": 13, "600 K": 32, "900 K": 47}, "doping_at_that_power_factor_per_cm3": {"300 K": 4e+20, "600 K": 1e+21, "900 K": 1e+21}, "seebeck_coefficient_at_that_power_factor_microvolt_per_K": {"300 K": -139, "600 K": -160, "900 K": -225}, "gap_of_these_bands_eV": 1.37}, "ground_state": {"method": "r²SCAN", "program": "dft", "energy_above_hull_meV_per_atom": 21, "magnetic_order": "none"}, "notes_on_the_results": {"notes": ["The bands are r²SCAN's, corrected by a fit to HSE06's own levels at 59 k-points. Near the edges the fit misses a point that is left out of it by about 14 meV, on average.", "The bands have a gap of 1.37 eV, against a gap of 0.57 eV in r²SCAN with spin–orbit coupling.", "Within 0.3 eV of their bottom, the conduction bands have minima at M (3 valleys), at K (2 valleys, 0.22 eV higher) and at a point near k = (0.42, 0.16, 0) (6 valleys, 0.24 eV higher). Here k is in the reciprocal axes of the conventional cell. Valleys with a barrier of under 15 meV between them count as one.", "The undoped crystal's own electrons and holes change the coefficient by 10 μV/K or more up to 10¹⁸ per cm³ at 900 K, and the second set's often at heavier doping and lower temperature too. Those values hang on the gap, and on giving electrons and holes the same relaxation time.", "The undoped values hang on the gap, and the coefficient above all on the assumption that electrons and holes have the same relaxation time. At 300 and 600 K the gap is too wide for the sums to give them.", "The highest power factor is sought among the dopings of 10¹⁷ to 10²¹ per cm³ that give the coefficient the carriers' own sign, and leave the Fermi level within 0.5 eV of the gap. At 600 and 900 K it is still rising at one of those limits.", "The remaining notes are on the crystal's structure and ground state.", "The crystal lies 21 meV per atom above another structure of this formula, one from the Materials Project in space group I4/mmm."]}, "run_times": {"this_property": ["r²SCAN+SOC single point with band energies, 3 runs (9 atoms, 245 k-points): from 13 s (bands at 20 k-points) to 28 s (bands at 48 k-points) on 16 vCPUs, summing to 65 s.", "r²SCAN+SOC single point with band energies, 2 runs (9 atoms, 245 k-points, bands at 10 k-points): 26 to 30 s each on 4 vCPUs (AMD EPYC).", "Gaussian-process model of a hybrid's correction to the bands, 4 runs: 2 to 3 s each on 4 vCPUs (Intel Xeon), summing to 9 s.", "HSE06+SOC single point with band energies, 3 runs (9 atoms, 75 k-points, light settings): from 4.2 min (bands at 15 k-points) to 6.7 min (bands at 19 k-points) on 16 vCPUs (AMD EPYC), summing to 16 min.", "BoltzTraP2, band interpolation and Boltzmann transport (9 atoms, 20 bands, 166 irreducible k-points): 12 s on 4 vCPUs (Intel Xeon).", "BoltzTraP2, band interpolation and search for valleys (9 atoms, 20 bands, 166 irreducible k-points): 3 s on 4 vCPUs (Intel Xeon).", "Together these used 4.5 vCPU-hours."]}}